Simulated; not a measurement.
{"formula": "Sr2TaO3N", "space_group": "Immm", "property": "band gap under pressure", "method": {"name": "r²SCAN, from cells of slightly less and more volume with the shape and atoms relaxed, at 0 K", "program": "dft", "known_error": "In our tests of r²SCAN on nine mostly stiff crystals without moments, the gap's dE/d ln V was on average 1.0 eV from the measured one and its dE/dP 7 meV per GPa, though a soft crystal's error per GPa can be many times that."}, "notes": ["The slopes leave out spin–orbit coupling, which can change them."], "caution": "The crystal's structure or ground state is in some doubt; see the notes after the results.", "structure": {"cell": {"a": 4.004, "b": 4.054, "c": 12.662}, "sites": [["Sr", "4i", 0, 0, 0.3547], ["Ta", "2a", 0, 0, 0], ["O", "2b", 0, 0.5, 0.5], ["O", "4i", 0, 0, 0.1605], ["N", "2d", 0.5, 0, 0.5]], "relaxed_in": "r²SCAN", "starting_structure": "a calculated one from the Materials Project"}, "values": {"gap_slope_with_pressure_meV_per_GPa": -11.7, "gap_slope_with_log_volume_eV": 1.72, "least_direct_gap_slope_with_log_volume_eV": 1.72, "hydrostatic_bulk_modulus_GPa": 147}, "ground_state": {"method": "r²SCAN", "program": "dft", "energy_above_hull_meV_per_atom": 46, "band_gap_eV": 1.07, "band_gap_with_spin_orbit_eV": 1.04, "magnetic_order": "none"}, "notes_on_the_results": {"notes": ["With 2% less and more volume (steps of 0.02 in ln V), and the shape and atoms relaxed, the pressure changes by +3.09 and −2.80 GPa, which is a bulk modulus of 147 GPa. Each 1% of volume changes a by 0.32%, b by 0.31% and c by 0.37%.", "The r²SCAN gap changes by −37 meV when squeezed and by +32 meV when stretched, so dE/d ln V is 1.72 eV and dE/dP is −11.7 meV per GPa.", "The gap stays direct, so the least direct gap has nearly the same slope.", "The remaining notes are on the crystal's structure and ground state.", "The crystal lies 46 meV per atom above another structure of this formula, one from OQMD in space group Cmcm.", "At its size, the gap in r²SCAN is typically 20 to 40% too narrow, by our tests, and can be under half the real one."]}, "run_times": {"this_property": ["r²SCAN relaxation in a fixed cell, 6 runs (7 atoms, 392 k-points): from 6 s (1 step) to 10 s (2 steps) on 16 vCPUs, summing to 51 s.", "r²SCAN single point with band energies, 3 runs (7 atoms, 120 k-points, bands at 60 k-points): 5 to 6 s each on 4 vCPUs (AMD EPYC), summing to 17 s.", "Together these used 15 vCPU-minutes."]}}